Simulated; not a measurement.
{"formula": "Pt2SnS6", "space_group": "C2/m", "property": "point defect", "of": {"defect": "Pt on Sn's site"}, "method": {"name": "HSE06 supercell at one k-point, with the atoms held where r²SCAN+rVV10 left them after a search in PBEsol, and corrected for its size", "program": "VASP 6.6.1, with our DFT code for the band gap and the permittivities, and pydefect 0.10.1 for the correction"}, "notes": ["Charges from +2 to −2 were calculated, in a supercell of 54 atoms whose images lie 10.7 Å apart. There, at one mean-value k-point, away from Γ, VASP relaxed 15 defect structures with PBEsol, and then, with r²SCAN+rVV10, the best at each charge that the defect held. A relaxation stops, often at its first step in the second functional, once it is predicted to gain under 4 meV more in the first or 8 meV in the second, and that gain is counted. One that runs out of steps may have up to 50 meV left. The size correction (after Kumagai and Oba) uses a static permittivity of 6.4 to 16.0 by axis.", "Where Pt has a partly filled d or f shell, its levels are less sure, since its structures and spins come from semilocal functionals, and a hybrid too can misplace such a shell.", "Each charge's spin was chosen at a k-point that splits degenerate levels, and in PBEsol unless another came close there, so a higher one may be the true one. An electron that might trap itself beside it wasn't sought. Only the nearest neighbours are listed, so longer bonds may be left out.", "The remaining notes are on the crystal's structure and ground state.", "The gap in r²SCAN+rVV10 is typically 20 to 30% too narrow, by our tests."], "values": {"host_band_gap_eV": 1.93, "stable_charges": [0], "transition_levels": []}, "structure": {"cell": {"a": 11.417, "b": 3.579, "c": 9.937, "beta": 113.78}, "sites": [["Pt", "4i", 0.3312, 0, 0.6641], ["Sn", "2a", 0, 0, 0], ["S", "4i", 0.0165, 0, 0.2647], ["S", "4i", 0.3206, 0, 0.42], ["S", "4i", 0.3257, 0, 0.9016]], "relaxed_in": "r²SCAN+rVV10", "starting_structure": "a calculated one from the Alexandria database"}, "ground_state": {"method": "r²SCAN+rVV10", "program": "our DFT code", "energy_above_hull_meV_per_atom": 0, "magnetic_order": "none"}, "notes_on_the_results": {"notes": ["VASP then ran HSE06 on one of the defect's structures and on the perfect cell, with the atoms held. Those are the states that were stable in r²SCAN or might become so, with any other spin that lay lowest in PBEsol but that neither of the two could hold, and the hybrid hasn't tested any other charge. The valence-band top is the perfect cell's highest level, moved by r²SCAN's step from its k-point to the true top, and the gap of 1.9 eV is HSE06's by our DFT code. These values leave out spin–orbit coupling, which widens the ground state's gap by 0.02 eV.", "The defect is neutral at every Fermi level, with no level found in the gap. No positive state was found to be stable in the gap. No negative state was found to be stable in the gap.", "Counting from the valence-band top, the study from r²SCAN+rVV10's energies, in the same gap, has no level in the gap.", "At a charge of 0, it has 6 S at 2.39 Å, where Sn had 6 S at 2.56 Å."], "on_the_method": {"known_error": "This sort of defect wasn't checked systematically, but donors' levels deeper than 0.1 eV were 0.3 eV from measured ones on average, and anion vacancies' 0.5 eV."}}, "run_times": {"this_property": ["Our DFT code, r²SCAN single point, 2 runs (9 atoms): 9 s (54 k-points) and 17 s (240 k-points) on 4 vCPUs (AMD EPYC).", "Our DFT code, r²SCAN single point with band energies, 4 runs (9 atoms, 54 k-points): from 10 s (bands at 15 k-points) to 17 s (bands at 103 k-points) on 4 vCPUs (AMD EPYC), summing to 50 s.", "Our DFT code, HSE06 single point with band energies (9 atoms, 120 k-points, bands at 8 k-points): 2.9 min on 16 vCPUs (Intel Xeon).", "Our DFT code, r²SCAN single point with band energies (9 atoms, 135 k-points, bands at 4 k-points): 14 s on 4 vCPUs (Intel Xeon).", "Our DFT code, r²SCAN DFPT Γ-point phonons, permittivity and Born charges with their ground state (9 atoms, 120 k-points, further k-points of its own for the field's response): 1.8 min on 16 vCPUs (Intel Xeon).", "pydefect, finite-size charge corrections, 12 runs: 2 to 4 s each on 4 vCPUs (Intel Xeon), summing to 38 s.", "Its runs, timed or not, include those on the perfect crystal, and the semilocal search for the defect's structures."]}}